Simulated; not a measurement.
{"formula": "SrLaCuSe3", "space_group": "P2_1/m", "property": "refractive index and optical absorption", "method": {"name": "r²SCAN+rVV10 by independent particles, moved to HSE06's gap, without excitons, local fields, phonons or spin–orbit coupling", "program": "dft", "known_error": "In our tests on 54 crystals with direct gaps over 1.2 eV, it missed the refractive index measured below the gap by 3% on average, while Abbe numbers were about a quarter too high, and absorption near the edge was often only half the measured."}, "notes": ["r²SCAN+rVV10 misplaces the f levels of La, so the transitions from or to them are unreliable.", "The onsets share the error of HSE06's gap. In our tests on 80 compounds of Cu or Ag, HSE06 missed the measured gap by 0.35 eV on average, and was usually too narrow.", "The remaining notes are on the crystal's structure and ground state.", "r²SCAN+rVV10 puts Cu's and Ag's filled d levels too high, so such a compound's gap is typically 0.6 to 1.1 eV too narrow, and can close."], "caution": "Some of these results are doubtful; see the notes after them.", "structure": {"cell": {"a": 8.827, "b": 4.16, "c": 9.044, "beta": 101.01}, "sites": [["Sr", "2e", 0.1731, 0.25, 0.2295], ["La", "2e", 0.6681, 0.25, 0.1779], ["Cu", "2e", 0.0793, 0.25, 0.5815], ["Se", "2e", 0.0997, 0.25, 0.8594], ["Se", "2e", 0.5783, 0.25, 0.8336], ["Se", "2e", 0.7949, 0.25, 0.5013]], "relaxed_in": "r²SCAN+rVV10", "starting_structure": "a calculated one from the Alexandria database"}, "values": {"refractive_index_at_long_wavelengths": 2.49, "electronic_permittivity": 6.2, "refractive_index_at_589_nm": 2.73, "refractive_index_at_589_nm_by_polarisation": {"at 37° from a": 2.63, "at 48° from c": 2.77, "along b": 2.79}, "birefringence_at_long_wavelengths": 0.104, "birefringence_at_589_nm": 0.161, "abbe_number": null, "onset_of_direct_absorption_at_1_per_μm_eV": 2.31, "onset_above_band_gap_eV": 0.84, "onset_of_direct_absorption_at_10_per_μm_eV": 3.14, "direct_absorption_at_589_nm_per_μm": 0.41, "efficiency_of_an_ideal_solar_cell_0.5_μm_thick_by_direct_absorption_percent": 12.5}, "ground_state": {"method": "r²SCAN+rVV10", "program": "dft", "energy_above_hull_meV_per_atom": 47, "magnetic_order": "none"}, "notes_on_the_results": {"notes": ["Every transition is moved up by 0.61 eV, which makes the least direct gap 1.47 eV, as in HSE06. That is also its band gap, to within 0.02 eV.", "The transition across r²SCAN+rVV10's least direct gap, at Γ, is forbidden or nearly so: its Kane energy 2|p|²/m is under 0.01 eV. The first transition at that point whose mean Kane energy is 1 eV or more lies 1.11 eV higher.", "Direct absorption that is under 1 per μm, but can still matter in a thick piece, begins at the least direct gap of 1.47 eV.", "Some polarisation reaches 1 per μm at 2.15 eV, and at 2.48 eV all of them do, a spread of 0.33 eV. The first polarisation lies along b and the last perpendicular to the bc plane, 90° apart. In between, the strongest absorption falls back to 1.1 per μm, at 2.28 eV.", "Up to 8 eV, the mean ε₂, smoothed by 0.1 eV, has peaks of 6.6 at 4.0 eV and 8.8 at 7.3 eV.", "Light of 589 nm lies above the direct gap, so the index there is the real part of a complex one, which we haven't tested and which can change fast with the wavelength. The mean index rises by 0.2127 from 656 to 486 nm, for an Abbe number of 8.1, which doesn't count, since the crystal absorbs at or near those wavelengths.", "Sunlight (AM1.5G) offers 30.3 mA/cm² above the band gap of 1.46 eV, of which a film 500 nm thick on a mirror, with no reflection at its front, absorbs 11.9. With only the radiative loss of a perfect absorber with that gap, a film's efficiency would be 12.5%.", "The remaining notes are on the crystal's structure and ground state.", "The crystal lies 47 meV per atom above another structure of this formula, one built by analogy with a form of SrLaCuS₃, in space group Pnma."]}, "run_times": {"this_property": ["HSE06 single point with band energies (12 atoms, 48 k-points, bands at 3 k-points): 18 s on 16 vCPUs (AMD EPYC).", "r²SCAN+rVV10 single point with independent-particle optics (12 atoms, 100 k-points, 50-point k-mesh for the optics, 181 bands, k·p interpolation between the k-points): 1.9 min on 16 vCPUs (Intel Xeon).", "r²SCAN+rVV10 single point with independent-particle optics (12 atoms, 100 k-points, 1 k-point for the optics, 53 empty bands): 26 s on 16 vCPUs (Intel Xeon).", "Together these used 42 vCPU-minutes."]}}